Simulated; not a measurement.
{"material": "amorphous Si₇₈La₂₂ oxynitride with 47% N", "family": "silicate glasses and oxynitrides", "design": {"base": "Si", "second": "La", "second_percent": 22, "third": null, "third_percent": 0, "fourth": null, "fourth_percent": 0, "nitrogen": 47}, "nominal_atomic_percent": {"La": 8.69, "N": 28.43, "O": 32.05, "Si": 30.83}, "method": "One cell of this glass, which learned potentials quenched from the melt and DFT then relaxed. One cell's values scatter about the glass's. Springs kept the hot anions from pairing. So fast a quench leaves more disorder than a real glass has, and the composition may really crystallise or unmix. VASP then calculated the cells in r²SCAN+rVV10 at one k-point, without spin. A cell counts as relaxed if no force is over 0.15 eV/Å. A learned potential proposes how the ions follow a strain or a field, and directions in which it slides are pinned. That can leave one cell's modulus a fifth too high. The moduli are Voigt's averages, an upper bound. Neighbours are counted within 1.32 times the cation's usual distance to its three nearest anions, and their means are over the cations. The mean bond length averages each kind of bond's median. The formation energy is from the elements' crystals and molecules, whose runs had their own cutoff and k-meshes, with no correction. The electrons' responses are plain r²SCAN's. The spectrum is of independent electrons on a finer mesh, with the empty bands raised by HSE06's shift. Tauc's line is fitted where α is 30,000 to 200,000 per cm, and no gap is given where it ends well below the cells' lowest transitions. The index is at 633 nm, from ε∞ in a finite field, with that spectrum's dispersion.", "check_against_measurements": {"summary": "Against measurements on dense films and bulk glasses of oxides and oxynitrides, this method's mean error, and its root-mean-square error in a change, were: density 1% low and 5% (45 cases); Young's modulus 18% low and 21% (29 cases); index 1% high and 3% (34 cases); dielectric constant κ 3% low and 37% (76 cases); Tauc gap 13% low and 23% (31 cases, and 1 with no value). Over amorphous materials of all sorts, they were 1% high and 2% for 50 bond lengths, and 1% high and 13% for 53 coordination numbers. No formation energy or thermal conductivity was compared.", "properties": {"density": {"bar": "met", "least_change_taken_as_resolved": "12%"}, "Young's modulus": {"bar": "missed, with an error in a change of 21% (23% among films), against a bar of 11% and 64% for predicting no change", "least_change_taken_as_resolved": "26%"}, "refractive index": {"bar": "missed, with an error in a change of 4.1% among films, against a bar of 3.5% and 19% for predicting no change", "least_change_taken_as_resolved": "7%"}, "dielectric constant κ": {"bar": "missed, with an error in a change of 37% (45% among films), against a bar of 15% and 90% for predicting no change", "least_change_taken_as_resolved": "57%"}, "Tauc gap": {"bar": "missed, with an error in a change of 23%, against a bar of 9% and 39% for predicting no change", "least_change_taken_as_resolved": "26%"}, "mean bond length": {"bar": "missed, with an error in a change of 2.7% among films, against a bar of 2% and 22% for predicting no change", "least_change_taken_as_resolved": "4%"}, "mean coordination number": {"bar": "missed, with an error in a change of 13% (15% among films), against a bar of 10% and 69% for predicting no change", "least_change_taken_as_resolved": "17%"}}}, "atoms_in_the_cell": {"La": 9, "N": 29, "O": 34, "Si": 32}, "density_g_per_cm3": 3.712, "youngs_modulus_gpa": 112.163, "mean_coordination": 4.659, "mean_bond_length_angstrom": 1.992, "formation_energy_ev_per_atom": -2.231, "static_dielectric_constant": 10.857, "refractive_index": 1.875, "tauc_gap_ev": 4.526, "bulk_modulus_gpa": 71.648, "shear_modulus_gpa": 45.26, "electronic_dielectric_constant": 3.432, "hse06_gap_between_levels_at_gamma_ev": 4.396, "failures": [], "structure_from_the_learned_potential": {"cubic_cell_side_angstrom": 11.182, "positions_angstrom": {"La": [[6.145, 1.977, 2.716], [4.323, 7.885, 3.262], [9.468, 7.299, 0.052], [5.537, 8.524, 7.394], [0.78, 5.221, 2.704], [0.7, 4.274, 9.724], [0.004, 9.701, 7.998], [6.721, 4.843, 5.306], [1.862, 0.377, 4.009]], "N": [[3.165, 4.844, 2.509], [7.084, 9.826, 0.112], [4.591, 3.299, 4.424], [8.2, 6.323, 4.056], [4.714, 2.6, 9.127], [0.214, 8.875, 0.13], [4.832, 6.64, 9.16], [9.398, 7.51, 6.178], [9.515, 5.068, 1.614], [5.9, 2.203, 6.568], [5.467, 7.686, 0.454], [2.339, 5.597, 8.322], [1.049, 7.282, 6.452], [1.822, 7.61, 2.055], [1.015, 2.788, 4.481], [2.355, 8.957, 4.4], [6.067, 9.46, 2.811], [4.16, 9.529, 1.0], [8.759, 9.346, 4.052], [7.229, 6.775, 7.702], [6.682, 8.466, 5.237], [2.488, 5.011, 5.399], [10.522, 0.665, 4.317], [7.61, 2.771, 8.778], [3.911, 0.623, 10.885], [2.98, 2.637, 6.709], [6.528, 1.741, 0.054], [9.512, 2.712, 10.939], [2.726, 7.517, 10.552]], "O": [[3.077, 4.94, 10.813], [9.718, 7.292, 8.899], [10.648, 0.692, 8.911], [3.463, 7.462, 6.415], [0.17, 9.782, 3.134], [10.913, 9.724, 5.745], [7.446, 6.496, 1.509], [9.568, 3.127, 5.357], [9.372, 5.057, 7.366], [10.97, 0.419, 0.339], [3.347, 0.525, 8.254], [5.372, 5.051, 0.925], [0.011, 7.4, 3.944], [6.12, 10.694, 7.279], [4.869, 5.903, 4.384], [10.781, 5.379, 5.181], [5.939, 4.546, 7.791], [7.854, 0.65, 1.971], [1.779, 10.48, 9.997], [8.529, 0.596, 10.384], [1.922, 10.868, 1.426], [4.246, 2.893, 0.803], [7.103, 5.756, 10.219], [0.496, 3.66, 0.891], [1.963, 2.551, 9.306], [0.474, 3.759, 6.981], [2.114, 9.704, 7.12], [4.227, 9.46, 9.489], [6.816, 0.145, 4.739], [10.047, 2.774, 2.72], [0.429, 6.275, 0.104], [7.249, 4.121, 3.035], [3.975, 0.69, 2.545], [4.382, 0.691, 5.388]], "Si": [[6.114, 2.92, 8.14], [5.947, 9.243, 1.165], [3.291, 6.141, 9.602], [7.475, 0.191, 0.488], [4.875, 2.012, 10.731], [8.25, 7.82, 4.862], [3.748, 4.73, 4.116], [3.858, 4.471, 1.018], [10.129, 1.113, 10.346], [6.265, 5.873, 8.755], [1.354, 7.603, 0.41], [10.269, 4.276, 6.262], [6.29, 6.235, 0.394], [1.715, 3.49, 5.86], [3.558, 11.088, 1.219], [7.901, 2.29, 10.275], [2.388, 6.166, 6.746], [2.188, 8.547, 6.032], [3.178, 2.158, 8.368], [3.334, 10.847, 9.598], [5.924, 0.509, 6.09], [4.129, 8.424, 10.824], [4.36, 2.327, 5.745], [7.064, 9.761, 4.125], [8.902, 6.698, 7.619], [1.121, 8.462, 3.305], [10.875, 6.999, 5.497], [0.877, 10.405, 0.225], [10.09, 3.495, 1.238], [8.17, 5.429, 2.615], [10.211, 10.22, 4.345], [10.538, 2.289, 4.214]]}}, "structure_relaxed_by_dft": {"cubic_cell_side_angstrom": 11.151, "positions_angstrom": {"La": [[6.118, 1.962, 2.707], [4.313, 7.83, 3.224], [9.411, 7.279, 0.052], [5.51, 8.545, 7.358], [0.78, 5.208, 2.734], [0.673, 4.27, 9.698], [0.043, 9.722, 7.961], [6.728, 4.804, 5.342], [1.883, 0.399, 3.992]], "N": [[3.169, 4.859, 2.506], [7.081, 9.778, 0.101], [4.565, 3.262, 4.4], [8.175, 6.292, 4.078], [4.681, 2.608, 9.118], [0.188, 8.846, 0.125], [4.805, 6.682, 9.172], [9.356, 7.511, 6.181], [9.513, 5.049, 1.648], [5.896, 2.227, 6.558], [5.467, 7.628, 0.479], [2.341, 5.556, 8.283], [1.069, 7.277, 6.429], [1.813, 7.581, 2.045], [1.005, 2.795, 4.462], [2.372, 8.953, 4.365], [6.054, 9.454, 2.788], [4.157, 9.463, 0.969], [8.736, 9.331, 4.063], [7.177, 6.769, 7.669], [6.639, 8.468, 5.207], [2.486, 5.0, 5.369], [10.499, 0.665, 4.369], [7.583, 2.824, 8.761], [3.901, 0.599, 10.854], [2.96, 2.638, 6.695], [6.497, 1.728, 0.047], [9.487, 2.72, 10.901], [2.697, 7.491, 10.507]], "O": [[3.078, 4.92, 10.78], [9.677, 7.187, 8.895], [10.62, 0.696, 8.876], [3.478, 7.443, 6.377], [0.182, 9.793, 3.108], [10.932, 9.637, 5.699], [7.437, 6.444, 1.525], [9.515, 3.134, 5.314], [9.275, 5.03, 7.305], [10.93, 0.425, 0.342], [3.346, 0.532, 8.224], [5.383, 4.974, 0.917], [0.007, 7.411, 3.931], [6.178, 10.694, 7.279], [4.882, 5.876, 4.392], [10.756, 5.395, 5.176], [5.853, 4.564, 7.783], [7.845, 0.637, 1.955], [1.77, 10.445, 9.963], [8.5, 0.604, 10.337], [1.914, 10.823, 1.419], [4.194, 2.857, 0.827], [7.077, 5.721, 10.183], [0.517, 3.64, 0.893], [1.921, 2.532, 9.288], [0.451, 3.757, 6.957], [2.165, 9.701, 7.087], [4.221, 9.423, 9.435], [6.818, 0.181, 4.715], [10.022, 2.727, 2.699], [0.409, 6.25, 0.089], [7.25, 4.074, 3.058], [3.975, 0.644, 2.544], [4.39, 0.672, 5.403]], "Si": [[6.075, 2.943, 8.137], [5.93, 9.205, 1.149], [3.261, 6.124, 9.57], [7.453, 0.183, 0.471], [4.839, 1.997, 10.712], [8.211, 7.806, 4.859], [3.753, 4.713, 4.106], [3.843, 4.445, 1.022], [10.101, 1.126, 10.315], [6.221, 5.886, 8.735], [1.336, 7.579, 0.402], [10.218, 4.274, 6.226], [6.284, 6.181, 0.411], [1.703, 3.49, 5.842], [3.55, 11.017, 1.209], [7.866, 2.302, 10.249], [2.393, 6.148, 6.715], [2.202, 8.538, 5.997], [3.151, 2.163, 8.357], [3.325, 10.805, 9.559], [5.952, 0.536, 6.087], [4.146, 8.339, 10.747], [4.345, 2.316, 5.739], [7.045, 9.756, 4.099], [8.848, 6.672, 7.592], [1.126, 8.462, 3.279], [10.841, 7.027, 5.492], [0.859, 10.37, 0.223], [10.076, 3.479, 1.237], [8.162, 5.396, 2.644], [10.195, 10.194, 4.333], [10.504, 2.279, 4.202]]}}, "run_times": ["melt and quench on the learned potential PET-MAD-S 1.6 (with VASP's single points, to correct its pressure), 6 runs (99 to 104 atoms): 3,085 to 7,212 s each on 4 vCPUs (AMD EPYC, Intel Xeon).", "r²SCAN+rVV10 relaxation in VASP, 6 runs (99 to 104 atoms): 270 to 687 s each on 16 vCPUs (AMD EPYC, Intel Xeon).", "r²SCAN response to a field in VASP, 4 runs (99 to 104 atoms): 1,511 to 1,944 s each on 16 vCPUs (AMD EPYC, Intel Xeon).", "r²SCAN+rVV10 force constants in VASP, 4 runs (99 to 104 atoms): 556 to 1,379 s each on 16 vCPUs (AMD EPYC, Intel Xeon).", "r²SCAN+rVV10 elastic constants in VASP, 6 runs (99 to 104 atoms): 833 to 2,032 s each on 16 vCPUs (AMD EPYC, Intel Xeon).", "HSE06 levels in VASP, 4 runs (99 to 104 atoms): 123 to 256 s each on 16 vCPUs (Intel Xeon).", "r²SCAN optical spectrum in VASP, 4 runs (99 to 104 atoms): 689 to 1,900 s each on 16 vCPUs (AMD EPYC, Intel Xeon)."]}